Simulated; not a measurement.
{"formula": "La6MgZn", "space_group": "I4/mmm", "property": "magnetic ground state among collinear orders", "method": {"name": "r²SCAN", "program": "dft", "known_error": "On metals with no moment on V to Ni or in an f shell in our tests, it told rightly whether a magnet has a net moment or is an antiferromagnet in 4 of 7, gave moments to 7 of 18 that have no magnetic order, and made weak magnets' moments several times too large. Its competing phases and elements may have used any of our builds. Put on one zero, their energies agreed within 0.13 meV per atom in nine of ten, but about one magnetic run in fifty ended in another state."}, "notes": ["The moments are spins alone, and a site's is that within a sphere whose radius is about 0.4 of its atom's shortest bond.", "A label such as La2 counts that element's sites, in the structure's order.", "r²SCAN can give a metal moments that are too large, or that the real one lacks, and can choose the wrong order."], "caution": "Some of these results are doubtful; see the notes after them.", "values": {"magnetic_order": "antiferromagnetic", "kind_of_order_is_decided_in_this_method": true, "net_moment_μB_per_formula_unit": 0.0, "site_moments_μB": {"La2": [0.25, -0.25], "Mg": [0.08, -0.08], "Zn": [0.09, -0.09]}, "list_of_orders": [{"order": "the ground state's order (spins opposed in none of the La2–La2 pairs at 3.83 Å and all at 5.05 Å)", "energy_meV_per_magnetic_atom": -52}, {"order": "spins opposed in all of the La2–La2 pairs at 3.83 Å and all at 5.05 Å", "energy_meV_per_magnetic_atom": -22}, {"order": "no moments", "energy_meV_per_magnetic_atom": 0}]}, "structure": {"cell": {"a": 5.504, "c": 17.832}, "sites": [["La", "4e", 0, 0, 0.2491], ["La", "8g", 0, 0.5, 0.1053], ["Mg", "2a", 0, 0, 0], ["Zn", "2b", 0, 0, 0.5]], "relaxed_in": "r²SCAN", "starting_structure": "a calculated one from the Alexandria database"}, "ground_state": {"method": "r²SCAN", "program": "dft", "energy_above_hull_meV_per_atom": 20}, "notes_on_the_results": {"notes": ["By their coarse meshes of k-points, the list's energies can be several meV off.", "Spins are parallel out to 3.89 Å, and opposed in all of the La2–La2 pairs at 5.16 Å and in none at 5.41 Å. The spins form (001) layers 3.8 to 5.2 Å apart, two up and two down.", "This is the lowest state found from eight collinear starts. The list's distances and energies, per magnetic atom, are from rougher runs with fewer k-points, on the structure relaxed from parallel spins. With the two compared states relaxed and with the full k-points, this state lies 54 meV per magnetic atom below the state without moments. The atoms that count as magnetic here are 2/3 of the La."]}}